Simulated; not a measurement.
{"formula": "MoFeIr6", "space_group": "P4/mmm", "property": "Mössbauer parameters", "of": {"nucleus": "193Ir"}, "method": {"name": "r²SCAN", "program": "dft", "known_error": "These runs use the DFT code's usual PAW data, as the ground state did."}, "notes": ["The hyperfine field rests on the calculated magnetic order, leaves out its orbital and dipolar parts, which can be as large, and isn't given as a value. It has hardly been tested at this nucleus, and may be several times off.", "Spin–orbit coupling is left out, which can move the gradients at and beside Ir. In our tests it moved some heavy elements' by next to nothing, and Bi's in Bi₂Se₃ by over half.", "The gradients are those of the magnetic state, whose order, uneven filling of the orbitals or slight distortion can give a site a gradient or an asymmetry that the structure's symmetry forbids.", "A range runs over a site's atoms, which the magnetic state makes differ.", "The remaining notes are on the crystal's structure and ground state.", "r²SCAN can give a metal moments that are too large, or that the real one lacks, and can choose the wrong order."], "caution": "Some of these results are doubtful; see the notes after them.", "structure": {"cell": {"a": 3.838, "c": 7.681}, "sites": [["Mo", "1a", 0, 0, 0], ["Fe", "1b", 0, 0, 0.5], ["Ir", "1c", 0.5, 0.5, 0], ["Ir", "1d", 0.5, 0.5, 0.5], ["Ir", "4i", 0, 0.5, 0.2479]], "relaxed_in": "r²SCAN", "starting_structure": "a calculated one from the Alexandria database"}, "values": {"sites": {"Ir1": {"isomer_shift_mm_per_s": 0.7, "quadrupole_splitting_mm_per_s": -0.43, "Vzz_1e21_V_per_m2": -2.76, "asymmetry": 0.19, "Vzz_axis": "along c", "contact_hyperfine_field_T": null}, "Ir2": {"isomer_shift_mm_per_s": 0.2, "quadrupole_splitting_mm_per_s": -0.8, "Vzz_1e21_V_per_m2": -5.15, "asymmetry": 0.13, "Vzz_axis": "along c", "contact_hyperfine_field_T": null}, "Ir3": {"isomer_shift_mm_per_s": 0.47, "quadrupole_splitting_mm_per_s": {"from": -0.69, "to": -0.59}, "Vzz_1e21_V_per_m2": {"from": -4.45, "to": -3.84}, "asymmetry": {"from": 0.1, "to": 0.21}, "Vzz_axis": "at right angles to c", "contact_hyperfine_field_T": null}}, "mean_isomer_shift_mm_per_s": 0.46}, "ground_state": {"method": "r²SCAN", "program": "dft", "energy_above_hull_meV_per_atom": 0, "magnetic_order": "antiferromagnetic"}, "notes_on_the_results": {"notes": ["The parameters are for atoms at rest. Velocities are for the γ ray of 73 keV. The splitting has the sign of eQVzz, for the ground level's tabulated quadrupole moment Q of +751 mb (Stone, IAEA, INDC(NDS)-0833, 2021). A site's number counts its element's sites in the structure's order.", "At Ir1, a coarser mesh of k-points changes the quadrupole splitting by 0.04 mm/s.", "At Ir1 the calculation gives a contact hyperfine field of zero.", "At Ir2 the calculation gives a contact hyperfine field of zero.", "At Ir3, a coarser mesh of k-points changes the quadrupole splitting by 0.05 mm/s.", "At Ir3 the calculation gives a contact hyperfine field of size 0.0 to 5.2 T.", "By Löwdin's projections in the DFT code, Ir1's d orbitals hold 7.86 electrons, and dxy + dx²−y² − (dxz + dyz)/2 − dz² is 0.00, with z along the axis of Vzz; Ir2's d orbitals hold 7.96 electrons, and dxy + dx²−y² − (dxz + dyz)/2 − dz² is +0.08, with z along the axis of Vzz; Ir3's d orbitals hold 7.91 electrons, and dxy + dx²−y² − (dxz + dyz)/2 − dz² is +0.04, with z along the axis of Vzz. These counts move charge from anions to cations, so they compare only between sites with like neighbours, and to about 0.03 electron. A positive imbalance makes Vzz more positive, but uneven p orbitals, which aren't counted, often outweigh it.", "The isomer shift is against Ir metal, from the density at the nucleus by a straight line that is fitted to the measured shifts of 7 sites. So few sites make the known error itself unsure, and five of them are complex ions, which we calculated in salts of our own choice."]}, "run_times": {"this_property": ["r²SCAN single point with electric field gradients (16 atoms, 792 k-points, spin-polarised): 89 s on 16 vCPUs (Intel Xeon).", "r²SCAN single point with electric field gradients on a coarser k-mesh as a check (16 atoms, 400 k-points, spin-polarised): 92 s on 16 vCPUs (Intel Xeon).", "r²SCAN single point (16 atoms, 400 k-points, spin-polarised): 77 s on 16 vCPUs (AMD EPYC).", "Together these used 69 vCPU-minutes."]}}